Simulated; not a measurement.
{"formula": "Y8Ge3PSe3", "space_group": "R-3m", "property": "orbital make-up of the electronic states", "method": {"name": "r²SCAN+rVV10, with Löwdin's projections of the states", "program": "our DFT code", "known_error": "In our tests on 61 crystals, our DFT code and VASP agreed within 0.05 eV on a centre and 1 point on a share nine times in ten, but another choice of orbitals often changes a share by 10 to 60% of itself, and typically moves a centre by 0.1 eV, or by 0.3 for an early metal's d and 0.7 for a metal's p."}, "notes": ["Our DFT code projects the states on free atoms' orbitals, made orthogonal by Löwdin's method, and our own script averages over energy, so counts and shares are approximate.", "A shell's centre is the mean energy of the middle 80% of its filled states, over all its element's atoms, and its marks are the means around their 10% and 90% points. Its count includes its share of the bonds, so a formally empty shell has one too.", "Energies are from the Fermi level, and states are counted down to −17 eV. A shell may have gaps between its marks, so its centre is a mean and needn't be a level. Weight in a distant band can pull a mark far out, and the centre too.", "Densities of states are of both spins, and are converged to about 5%, except beside narrow peaks and in dips. Those at the Fermi level are averaged over about 0.1 eV, so beside a steep edge they take in its tail.", "The rest of the states lies in shells that aren't named, such as most elements' outer s, or in no orbital, as between the atoms. Most metals' empty p shells aren't projected on, so their neighbours' counts and shares take in part of that weight.", "The d shell of Y is wide enough to take in part of the neighbours' states, so its weight in the filled states and at the Fermi level can be too high.", "These states are calculated without spin–orbit coupling, which would split Se 4p."], "structure": {"cell": {"a": 8.185, "c": 19.944}, "sites": [["Y", "6c", 0, 0, 0.2459], ["Y", "18h", 0.1661, 0.8339, 0.5787], ["Ge", "9d", 0.5, 0, 0.5], ["P", "3b", 0, 0, 0.5], ["Se", "9e", 0.5, 0, 0]], "relaxed_in": "r²SCAN+rVV10", "starting_structure": "a calculated one from the Alexandria database"}, "values": {"filled_shells": {"Y 4d": {"electrons_per_atom": 2.0, "centre_eV": -2.66, "lower_mark_eV": null, "upper_mark_eV": -0.5}, "Ge 4s": {"electrons_per_atom": 1.3, "centre_eV": -8.15, "lower_mark_eV": -8.5, "upper_mark_eV": -7.1}, "Ge 4p": {"electrons_per_atom": 3.3, "centre_eV": -1.69, "lower_mark_eV": -3.1, "upper_mark_eV": -0.9}, "P 3p": {"electrons_per_atom": 4.0, "centre_eV": -3.04, "lower_mark_eV": -4.0, "upper_mark_eV": -2.0}, "Se 4p": {"electrons_per_atom": 4.6, "centre_eV": -4.46, "lower_mark_eV": -5.2, "upper_mark_eV": -3.1}}, "states_at_the_fermi_level_per_eV_per_atom": 0.3, "mean_states_per_eV_per_atom_in_ranges_from_the_fermi_level": {"−1.5 to 0 eV": 0.47, "−0.3 to 0 eV": 0.2, "0 to 0.3 eV": 0.34, "0 to 1.5 eV": 0.42}, "shares_at_the_fermi_level_percent": {"Y 4d": 82, "Ge 4p": 9, "Se 4p": 3, "the rest": 5}, "states_at_the_fermi_level_per_eV_per_atom_of_its_element": {"Y 4d": 0.45, "Ge 4s": 0.002, "Ge 4p": 0.14, "P 3p": 0.013, "Se 4p": 0.049}}, "ground_state": {"method": "r²SCAN+rVV10", "program": "our DFT code", "energy_above_hull_meV_per_atom": 77, "magnetic_order": "none"}, "notes_on_the_results": {"notes": ["Part of Y 4d lies far down, among the s bands, which pull its lower mark down to −8.0 eV, so that isn't given as a value.", "Within 1.5 eV of the Fermi level the density of states, per eV and atom and averaged over about 0.1 eV, is highest (1.09) at the lower end of that range. Within 1.5 eV of the Fermi level it is lowest (0.18) at −0.20 eV."]}, "run_times": {"this_property": ["Our DFT code, r²SCAN+rVV10 single point with density of states (15 atoms, 6×6×6 k-mesh, 10×10×10 k-mesh for the density of states): 26 s on 16 vCPUs (AMD EPYC)."]}}